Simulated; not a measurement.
{"step": "Si• + H₂ → Si–H + H", "site": "a dangling bond on Si, backed by two Si and one O", "place": "0.4 Å into the Si from interface 1, the upper (001) face of Si under SiO₂", "stack": "HfO₂/nitrided SiO₂ on Si(001)", "series": ["the step X• + H₂ → X–H + H (X is the site's own atom), at the dangling bonds in a stack of HfO₂/nitrided SiO₂ on Si(001)"], "model": "The clean cell has 291 atoms and is 10.9 × 10.9 Å in the plane. It repeats 16 Å of Si, 6 Å of amorphous SiO₂, 11 Å of amorphous HfO₂ and 6 Å of amorphous SiO₂, with no vacuum. The cell is a periodic stack of 16 Å of Si(001), at its own r²SCAN lattice in the plane, and 11 Å of amorphous HfO₂, of about 9.5 g/cm³, with 6 Å of amorphous SiO₂ between them on each side. Each SiO₂ layer was melted with four N atoms (3.4×10¹⁴ cm⁻²) among its 14 Si, and all ended within about 2 Å of the HfO₂, bonded to both Si and Hf. The band edges are taken as the pure oxides'. The channel's two faces have 24 Si–O and 4 Si–H bonds, and 2 Si–Si between their own atoms. The film has just enough oxygen to close every shell. The learned potentials NEP89 and PET-MAD melted the film and cooled it over about 160 ps, with restraints that kept the faces' chosen bonds, the layers and a small dipole, and kept it from crystallising. It was chosen from several such quenches for a clean gap and a weak field in the channel, in r²SCAN. r²SCAN made and undid 72 defects in it, to let it settle, and relaxed its atoms and its period. A real interface has many local structures, and this is only one model.", "method": "Plane-wave PAW DFT in our DFT code, with waves that fade out about a cutoff of 510 eV and end at 561, the one k-point (¼, ¼, ¼) and 0.01 eV of Gaussian smearing. A model of springs sketched routes for this step, with its possible partners and the sides from which they meet. A learned potential followed those, and proposed 4 routes. The meta-GGA r²SCAN took a single point at each one's top, and relaxed the ends of each, with all atoms free in a fixed lattice. It ran a climbing-image nudged elastic band of five inner images on 3 of them, and the one with about the lowest top is given, with a preference for the named bonds and for low ends. The screened hybrid HSE06 then relaxed that route's ends and band again. The values in the double range-separated hybrid HISS and the long-range corrected hybrid LC-ωPBE are single points on HSE06's structures. The values in r²SCAN+rVV10 and the GGA RPBE are single points on r²SCAN's structures. The periodic images of each stage's fitted dipole are removed by this study's own model of layered dielectrics. Every functional's start, top and end were solved with a search for lower electronic states. This is one step at one site of one model, and another mechanism can be lower. The energies have no vibrations, tunnelling or temperature.", "known_errors": "Against 10 measured activation energies of H₂'s reaction with dangling bonds and of the H's loss, with zero-point terms, HSE06 was 0.35 eV off on average (16% of their size). That missed our marks, but beat predicting no change between like cases. The others' mean misses were: HISS 0.36 eV (17%), r²SCAN 0.39 eV (18%). At the Si and Ge of a channel, its barriers counted from H₂ in the gas were on average 0.33 eV too low (21%), and its energies to free an H atom 0.48 eV too high (18%). Some of the measured barriers count from H₂ dissolved in the oxide, which could move that first error by 0.1 eV (6%) either way. Those are all in Si, SiGe, SiC or SiO₂, and no other material's, passivant's or step's energy was checked. In 162 cases drawn at random, a wider search from another seed found a top over 0.1 eV lower in r²SCAN for 11, by up to 1.05 eV (65% of its barrier). In 124 cases, VASP's r²SCAN barrier on the same structures differed by 0.01 eV on average (0.9%). A site alone was relaxed once from the clean stack's structure, with no search for lower forms. ", "notes": ["In HSE06 and r²SCAN the H that is given off ends bonded to Si85, and not as a free atom.", "In HSE06, HISS, LC-ωPBE, r²SCAN and r²SCAN+rVV10 the end has spin or a change of bonds elsewhere in the stack. Its energy then depends on this thin cell, so no barrier or reaction energy uses it.", "In RPBE the end has a hole in the stack's own bands, or on atoms further from the site. Its energy then may depend on this thin cell, so no barrier or reaction energy uses it."], "conventions": "The reaction energy is the end's less the start's. Each is this route's own local minimum, with the reactants or the products side by side, and their lowest form can lie well under it. Atoms keep their numbers in the clean stack, but for added ones and the site's own H, which follow those, and z runs across the layers. Each near atom is given in one periodic image, so a bond may cross the cell's edge. An IAO charge is an atom's charge in our DFT code's intrinsic atomic orbitals.", "bonds_in_HSE06": {"broken": ["Si80–Si85", "H292–H293"], "formed": ["Si85–H293", "Si90–H292"]}, "barrier_eV": {"HSE06": 0.86, "HISS": 0.86, "LC-ωPBE": 0.82, "r²SCAN": 0.84, "r²SCAN+rVV10": 0.84, "RPBE": 0.94}, "eV over the neutral dangling bond alone and H₂ in the gas": {"start": {"HSE06": 0.1, "HISS": 0.08, "LC-ωPBE": 0.1, "r²SCAN": 0.06, "r²SCAN+rVV10": -0.04, "RPBE": 0.3}, "top": {"HSE06": 0.97, "HISS": 0.94, "LC-ωPBE": 0.92, "r²SCAN": 0.9, "r²SCAN+rVV10": 0.79, "RPBE": 1.25}}, "eV over the neutral passivated site alone and a free H atom": {"start": {"HSE06": -0.8, "HISS": -0.74, "LC-ωPBE": -0.68, "r²SCAN": -0.97, "r²SCAN+rVV10": -1.04, "RPBE": -0.83}, "top": {"HSE06": 0.06, "HISS": 0.12, "LC-ωPBE": 0.14, "r²SCAN": -0.13, "r²SCAN+rVV10": -0.2, "RPBE": 0.11}}, "reaction_energy_between_the_separated_parts_eV": {"HSE06": 0.9, "HISS": 0.82, "LC-ωPBE": 0.78, "r²SCAN": 1.02, "r²SCAN+rVV10": 1.0, "RPBE": 1.14}, "agreement_of_the_functionals": {"spread_of_the_barrier": "0.12 eV, or 14% of HSE06's barrier"}, "paths": {"HSE06": {"distance_along_it_angstrom": [0.0, 0.77, 1.56, 2.63, 3.64, 4.81, 5.76], "uncorrected_energy_eV": [0.0, 0.02, 0.0, 0.09, 0.86, 0.26, -0.21], "lengths_angstrom": {"Si80–Si85": [2.36, 2.36, 2.36, 2.37, 2.38, 2.58, 3.21], "Si85–H293": [3.57, 3.25, 2.76, 3.14, 3.25, 1.88, 1.51], "Si90–H292": [3.22, 2.73, 2.96, 2.27, 1.53, 1.48, 1.48], "H292–H293": [0.75, 0.75, 0.75, 0.76, 1.36, 2.58, 2.54]}}, "r²SCAN": {"distance_along_it_angstrom": [0.0, 0.86, 1.63, 2.53, 3.44, 4.6, 5.49], "uncorrected_energy_eV": [0.0, 0.03, 0.0, 0.1, 0.84, 0.27, -0.22], "lengths_angstrom": {"Si80–Si85": [2.37, 2.37, 2.37, 2.38, 2.38, 2.58, 3.21], "Si85–H293": [3.42, 3.15, 2.81, 3.2, 3.26, 1.91, 1.51], "Si90–H292": [3.44, 2.84, 2.91, 2.26, 1.53, 1.48, 1.48], "H292–H293": [0.75, 0.75, 0.75, 0.76, 1.4, 2.63, 2.55]}}}, "hydrogen's_vibrations_in_r²SCAN": {"moving_atoms_with_all_others_held": ["H292", "H293"], "harmonic_modes_per_cm": {"start": [84, 162, 233, 338, 444, 4314], "top": ["721i", 182, 273, 516, 682, 1829], "end": [585, 630, 675, 768, 1999, 2210], "H₂ in the gas": [4437]}, "zero_point_energy_to_add_eV": {"barrier": {"H": -0.13, "D": -0.092}, "top_over_H₂_in_the_gas": {"H": -0.06, "D": -0.04}, "reverse_barrier": {"H": -0.21, "D": -0.148}, "reaction_energy": {"H": 0.08, "D": 0.057}}}, "rates": {"about": "Estimates as (kT/h) exp(−barrier/kT), with any zero-point term above, and with no entropy or tunnelling. They are for atoms that already lie as at that end, so the supply of a reactant isn't in them. A barrier under 0.15 eV has none, nor has a path with no top between its ends, or an end that is held or that lies over a dip. The isotope ratio is from the harmonic partition functions of the modes above. An error of 0.1 eV is a factor of 18 at 125 °C, and of 6 at 400 °C.", "forward at 125 °C": {"log10_per_second": {"HSE06": 3.7, "HISS": 3.7, "LC-ωPBE": 4.2, "r²SCAN": 3.9, "r²SCAN+rVV10": 3.9, "RPBE": 2.7}, "spread_in_decades": 1.5, "rate_over_that_with_D_for_every_moving_H": 4.7}, "forward at 400 °C": {"log10_per_second": {"HSE06": 7.7, "HISS": 7.7, "LC-ωPBE": 8.0, "r²SCAN": 7.8, "r²SCAN+rVV10": 7.8, "RPBE": 7.1}, "spread_in_decades": 0.9, "rate_over_that_with_D_for_every_moving_H": 2.8}}, "electrons_in_HSE06": {"gap of Si, eV": 1.13, "start": {"iao_charges": {"H292": -0.04, "H293": 0.04, "Si90": 0.55}, "hirshfeld_spins": {"Si90": 0.56}, "localised orbitals over the valence edge of Si": [{"eV": -0.13, "spin": "up", "filling": 1.0, "largest_shares": {"Si90": 0.27, "Si81": 0.07, "Si82": 0.05}}]}, "top": {"iao_charges": {"H292": -0.07, "H293": -0.04, "Si90": 0.69}, "hirshfeld_spins": {"H293": 0.55, "Si90": 0.16}, "localised orbitals over the valence edge of Si": [{"eV": 1.5, "spin": "down", "filling": 0.0, "largest_shares": {"H293": 0.17, "Si90": 0.04, "Si95": 0.04, "H292": 0.03}}]}, "end": {"iao_charges": {"H292": -0.1, "H293": -0.09, "Si90": 0.69}, "hirshfeld_spins": {"Si80": 0.41, "Si85": 0.06}}}, "ends_in_HSE06": {"start": [{"atom": "H292", "bonds_angstrom": {"H293": 0.748}}, {"atom": "H293", "bonds_angstrom": {"H292": 0.748}}, {"atom": "Si90", "bonds_angstrom": {"O97": 1.657, "Si81": 2.352, "Si82": 2.359}, "bond_angles_degrees": [106.5, 109.7, 112.2]}], "end": [{"atom": "H292", "bonds_angstrom": {"Si90": 1.477}}, {"atom": "H293", "bonds_angstrom": {"Si85": 1.511}}, {"atom": "Si90", "bonds_angstrom": {"H292": 1.477, "O97": 1.66, "Si81": 2.354, "Si82": 2.365}, "bond_angles_degrees": [106.0, 106.9, 108.7, 110.4, 112.5, 112.5]}]}, "near_atoms_in_HSE06_angstrom": {"start": {"H293": [0.29, 0.33, 0.79], "H292": [0.76, 0.29, 0.21], "Si90": [-1.82, -1.46, -0.6], "O132": [-0.02, -0.37, 3.01], "Si82": [-0.23, -2.41, -2.06], "Si85": [2.68, 0.43, -1.86], "Si95": [2.28, 2.43, -0.56], "Si81": [-2.86, 0.29, -1.78], "O195": [-1.93, 1.98, 1.96], "Si84": [0.1, 3.04, -1.7], "Si77": [1.24, -0.96, -3.21], "O104": [1.74, -3.28, 0.26], "Si138": [1.41, -1.01, 3.44], "O97": [-2.96, -2.56, -0.11], "O139": [1.84, -2.28, 2.58], "O105": [3.61, -1.55, 0.74], "O106": [3.03, 2.45, 0.99], "O209": [-2.81, -0.13, 2.91], "Si212": [-1.44, -0.08, 3.79], "O174": [0.23, 3.51, 1.96], "Si120": [2.77, -2.78, 1.36], "Si94": [4.15, -0.95, -0.68], "Si74": [-1.5, -3.79, -3.45], "Si73": [-4.18, -1.05, -3.28], "Si89": [-4.02, -3.68, -0.67], "Si80": [4.07, 1.64, -3.34]}, "top, those over 0.1 Å from the start": {"H293": [0.0, 0.0, 0.0], "H292": [-0.97, -0.83, 0.49]}, "end, those over 0.1 Å from the start": {"H293": [1.1, -0.24, -0.33], "H292": [-1.13, -0.97, 0.64], "Si85": [2.18, 0.14, -1.32], "O104": [1.87, -3.18, 0.17], "O105": [3.83, -1.63, 0.9], "Si94": [4.09, -0.98, -0.59], "Si80": [4.09, 1.75, -3.34]}}, "other_routes_in_r²SCAN": ["Its top lies 0.07 eV over the given one's.", "Its top lies 0.13 eV over the given one's."], "run_times": ["r²SCAN relaxation in our DFT code (291 atoms): 240 s on 16 vCPUs (AMD EPYC).", "r²SCAN single point with a search for lower states in our DFT code (291 atoms): 420 s on 32 vCPUs (AMD EPYC).", "sketches of the reaction's routes from a model of springs: 2 s on 2 vCPUs (Intel Xeon).", "searches for saddles and their ends with a learned potential, and not DFT (292 atoms): 113 s on one shared H100.", "r²SCAN single point in our DFT code, 4 runs (292 atoms): 135 to 201 s each on 16 vCPUs (AMD EPYC).", "r²SCAN relaxation of a reaction's end in our DFT code, 8 runs (292 atoms): 352 to 1,035 s each on 16 vCPUs (AMD EPYC, Intel Xeon).", "r²SCAN elastic band in our DFT code, 3 runs (292 atoms): 2,543 to 5,587 s each on 32 vCPUs (AMD EPYC, Intel Xeon).", "r²SCAN single point with a search for lower states in our DFT code, 4 runs (290 to 292 atoms): 20 s each on one H100.", "r²SCAN relaxation of a reaction's end in our DFT code (290 atoms): 18 s on one H100.", "HSE06 relaxation in our DFT code (291 atoms): 523 s on 32 vCPUs (AMD EPYC).", "HSE06 single point with a search for lower states in our DFT code (291 atoms): 76 s on one H200.", "HSE06 relaxation of a reaction's end in our DFT code, 3 runs (290 to 292 atoms): 31 to 61 s each on one H100.", "HSE06 elastic band in our DFT code (292 atoms): 446 s on one H100.", "HSE06 single point with a search for lower states in our DFT code, 4 runs (290 to 292 atoms): 1,485 to 2,404 s each on 60 vCPUs (AMD EPYC).", "HISS single point with a search for lower states in our DFT code, 4 runs (290 to 292 atoms): 2,353 to 3,364 s each on 60 vCPUs (AMD EPYC, Intel Xeon).", "HISS single point with a search for lower states in our DFT code (291 atoms): 112 s on one H200.", "RPBE single point with a search for lower states in our DFT code, 5 runs (290 to 292 atoms): 13 to 17 s each on one H100.", "r²SCAN+rVV10 single point with a search for lower states in our DFT code, 5 runs (290 to 292 atoms): 20 to 27 s each on one H100.", "LC-ωPBE single point with a search for lower states in our DFT code, 4 runs (290 to 292 atoms): 3,532 to 7,954 s each on 60 vCPUs (AMD EPYC, Intel Xeon).", "LC-ωPBE single point with a search for lower states in our DFT code (292 atoms): 166 s on one H100.", "r²SCAN displacements of hydrogen in our DFT code, which needed a larger machine: 265 s on 16 vCPUs (AMD EPYC 9R45).", "r²SCAN displacements of hydrogen in our DFT code (292 atoms): 977 s on 32 vCPUs (Intel Xeon).", "r²SCAN displacements of hydrogen in our DFT code, 2 runs (292 atoms): 1,641 to 3,119 s each on 16 vCPUs (AMD EPYC 9755, Intel Xeon)."]}